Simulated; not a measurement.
{"formula": "TiRhGa3", "space_group": "Pm-3m", "property": "relaxed structure and formation energy", "method": {"name": "r²SCAN", "program": "dft", "known_error": "On alloys and other crystals with few anions or none in our tests, it missed measured formation enthalpies by 0.05 eV per atom and volumes by 1.5% on average. Its competing phases and elements may have used any of our builds. Put on one zero, their energies agreed within 0.13 meV per atom in nine of ten, but about one magnetic run in fifty ended in another state."}, "notes": ["A learned potential took the relaxation's first steps, and DFT finished it. No distortion of lower symmetry was looked for, except any that an order of spins or orbitals brings, so the crystal may be unstable against one.", "The hull is built from a list of measured and predicted phases of these elements, in the same method. Most of those were relaxed by a learned potential and then loosely by DFT, which in a few left the potential's cell as it was.", "In our tests the cohesive energies of 22 transition metals missed by 0.4 eV per atom on average, and a compound carries its elements' errors in proportion.", "The states at the Fermi level are averaged over about 0.1 eV.", "A label such as Ga1 counts that element's sites, in the structure's order.", "The formation energy is relative to ω-Ti (lower in r²SCAN than its usual form), fcc Rh and α-Ga.", "Our list of phases has no other structure of this formula, so none was compared.", "r²SCAN can give a metal moments that are too large, or that the real one lacks, and can choose the wrong order."], "values": {"formation_energy_eV_per_atom": -0.537, "energy_above_hull_meV_per_atom": 68, "cohesive_energy_eV_per_atom": 4.27, "band_gap_eV": 0.0, "states_at_fermi_level_per_eV_per_atom": 0.56, "unenhanced_sommerfeld_coefficient_mJ_per_K2_per_mol_of_atoms": 1.32, "density_g_per_cm3": 7.88, "volume_Å3_per_atom": 15.18, "magnetic_order": "antiferromagnetic", "kind_of_order_is_decided_in_this_method": true, "net_moment_μB_per_formula_unit": 0.0, "dimensions_of_bonding": 3, "is_polar": false, "nearest_neighbours_Å": {"Rh–Ga": 2.56, "Ga–Ga": 2.73, "Ti–Ga": 2.75}, "neighbours": {"Ti": "10 Ga (8 at 2.75 and 2 at 3.05 Å) and 4 Rh at 3.05 Å", "Rh": "8 Ga at 2.56 Å and 4 Ti at 3.05 Å [cuboctahedron]", "Ga1": "8 Ga at 2.93 Å and 6 Ti at 3.05 Å", "Ga2": "3 Rh at 2.56 Å, 4 Ga (3 at 2.73 and 1 at 2.93 Å) and 3 Ti at 2.75 Å"}, "lowest_mixture_of_other_formulas": [{"formula": "TiGa2", "space_group": "I4_1/amd", "share_of_atoms": 0.347, "formation_energy_eV_per_atom": -0.483, "structure_is_from": "the Materials Project"}, {"formula": "Rh3Ga5", "space_group": "P-1", "share_of_atoms": 0.337, "formation_energy_eV_per_atom": -0.633, "structure_is_from": "the Materials Project"}, {"formula": "Ti8Rh7Ga15", "space_group": "Imm2", "share_of_atoms": 0.316, "formation_energy_eV_per_atom": -0.71, "structure_is_by_analogy": true}], "energy_above_that_mixture_meV_per_atom": 68}, "structure": {"cell": {"a": 6.106}, "sites": [["Ti", "3c", 0, 0.5, 0.5], ["Rh", "3d", 0.5, 0, 0], ["Ga", "1b", 0.5, 0.5, 0.5], ["Ga", "8g", 0.2231, 0.2231, 0.2231]], "relaxed_in": "r²SCAN", "before_relaxation": {"source": "a calculated one from the Alexandria database", "space_group": "Pm-3m", "cell": {"a": 6.161}, "sites": [["Ti", "3c", 0, 0.5, 0.5], ["Rh", "3d", 0.5, 0, 0], ["Ga", "1b", 0.5, 0.5, 0.5], ["Ga", "8g", 0.2243, 0.2243, 0.2243]]}}, "run_times": {"relaxation_and_ground_state": ["The learned potential PET-MAD, first guess at the structure, which DFT may not use (15 atoms): 11 s on 4 vCPUs (AMD EPYC).", "r²SCAN single point, 4 runs (15 atoms): from 8 s (128 k-points, light settings) to 35 s (128 k-points, spin-polarised, light settings) on 4 vCPUs (Intel Xeon), summing to 91 s.", "r²SCAN single point, 5 runs (spin-polarised): from 23 s (15 atoms, 432 k-points) to 2.8 min (30 atoms, 216 k-points) on 16 vCPUs (Intel Xeon), summing to 4.8 min.", "r²SCAN relaxation, 2 runs (15 atoms, 256 k-points, spin-polarised, 4 steps): 15 to 21 s each on 16 vCPUs (Intel Xeon).", "r²SCAN single point with band energies (30 atoms, 216 k-points, bands at 78 k-points, spin-polarised): 2.2 min on 16 vCPUs (Intel Xeon).", "Together these used 2.2 vCPU-hours."]}}